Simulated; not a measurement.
{"formula": "ZrMo2O8", "space_group": "P-31c", "property": "orbital make-up of the electronic states", "method": {"name": "r²SCAN+rVV10, with Löwdin's projections of the states", "program": "our DFT code", "known_error": "In our tests on 61 crystals, our DFT code and VASP agreed within 0.05 eV on a centre and 1 point on a share nine times in ten, but another choice of orbitals often changes a share by 10 to 60% of itself, and typically moves a centre by 0.1 eV, or by 0.3 for an early metal's d and 0.7 for a metal's p."}, "notes": ["Our DFT code projects the states on free atoms' orbitals, made orthogonal by Löwdin's method, and our own script averages over energy, so counts and shares are approximate.", "A shell's centre is the mean energy of the middle 80% of its filled states, over all its element's atoms, and its marks are the means around their 10% and 90% points. Its count includes its share of the bonds, so a formally empty shell has one too.", "What a shell has below the lowest energy that is counted, as in the 2s bands of N, O and F, is left out, so its count can be short.", "Energies are from the valence-band top, and states are counted down to −12 eV. A shell may have gaps between its marks, so its centre is a mean and needn't be a level. Weight in a distant band can pull a mark far out, and the centre too.", "The shares of the highest filled and the lowest empty state are means over any states that are degenerate with them. Those within 0.3 eV can differ, since a flatter band nearby can outweigh that state.", "The rest of the states lies in shells that aren't named, such as most elements' outer s, or in no orbital, as between the atoms. Most metals' empty p shells aren't projected on, so their neighbours' counts and shares take in part of that weight.", "The remaining notes are on the crystal's structure and ground state.", "A real form can lie above another if it is made at high pressure or temperature. DFT can also misrank two forms, as r²SCAN puts rutile above anatase, and hcp Co above bcc.", "In a wide-gap oxide of Ti, V, Nb, Ta, Mo or W, the gap in r²SCAN+rVV10 is typically 0 to 15% below the measured edge of absorption, by our tests."], "caution": "The crystal's structure or ground state is in some doubt; see the notes after the results.", "structure": {"cell": {"a": 10.121, "c": 11.394}, "sites": [["Zr", "2b", 0, 0, 0], ["Zr", "4f", "1/3", "2/3", 0.03], ["Mo", "12i", 0.0168, 0.343, 0.6534], ["O", "12i", 0.0049, 0.1699, 0.1054], ["O", "12i", 0.052, 0.3647, 0.8007], ["O", "12i", 0.1623, 0.4956, 0.1314], ["O", "12i", 0.1611, 0.5001, 0.5723]], "relaxed_in": "r²SCAN+rVV10", "starting_structure": "a calculated one from the Materials Project"}, "values": {"filled_shells": {"Zr 4d": {"electrons_per_atom": 1.6, "centre_eV": -3.1, "lower_mark_eV": -4.7, "upper_mark_eV": -1.2}, "Mo 4d": {"electrons_per_atom": 3.4, "centre_eV": -3.59, "lower_mark_eV": -4.6, "upper_mark_eV": -2.4}, "O 2p": {"electrons_per_atom": 4.7, "centre_eV": -1.9, "lower_mark_eV": -4.2, "upper_mark_eV": -0.3}}, "shares_within_0.3_eV_of_the_valence_band_top_percent": {"O 2p": 98, "Mo 4d": 1, "the rest": 1}, "shares_within_0.3_eV_of_the_conduction_band_bottom_percent": {"Mo 4d": 48, "Zr 4d": 31, "O 2p": 18, "the rest": 3}, "shares_of_the_highest_filled_state_percent": {"O 2p": 98, "the rest": 2}, "shares_of_the_lowest_empty_state_percent": {"Mo 4d": 50, "Zr 4d": 34, "O 2p": 13, "the rest": 3}}, "ground_state": {"method": "r²SCAN+rVV10", "program": "our DFT code", "energy_above_hull_meV_per_atom": 29, "magnetic_order": "none"}, "notes_on_the_results": {"notes": ["The remaining notes are on the crystal's structure and ground state.", "The crystal lies 29 meV per atom above another structure of this formula, a measured one (COD 1540280) in space group C2/c."]}, "run_times": {"this_property": ["Our DFT code, r²SCAN+rVV10 single point with density of states (66 atoms, 3×3×3 k-mesh, 245-point k-mesh for the density of states): 3.0 min on 16 vCPUs (AMD EPYC)."]}}